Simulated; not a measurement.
{"formula": "Dy2VO5", "space_group": "P2_1/c", "property": "magnetic ground state among collinear orders", "method": {"name": "r²SCAN+U (U = 1 eV on V)", "program": "our DFT code", "known_error": "On oxides and halides with a U in our tests, it told rightly whether a magnet has a net moment or is an antiferromagnet in 158 of 184, missed measured ordered moments by 0.3 μB on average, and gave an order to 10 of 11 that really have none. Its competing phases and elements may have used one too. Put on one zero, their energies agreed within 0.13 meV per atom in nine of ten, but about one magnetic run in fifty ended in another state."}, "notes": ["The moments are spins alone, and a site's is that within a sphere whose radius is about 0.4 of its atom's shortest bond.", "Dy is calculated as trivalent, with its 4f electrons held in the core, so their moment and levels are left out. Its PAW file is pslibrary's, regenerated with an added f projector that was set by agreement with VASP.", "A U can give moments to a compound with one d electron that really has none, as it does the metal SrVO₃, and VO₂, whose ions really pair."], "caution": "Some of these results are doubtful; see the notes after them.", "structure": {"cell": {"a": 9.171, "b": 7.018, "c": 6.703, "beta": 95.24}, "sites": [["Dy", "4e", 0.0287, 0.1184, 0.2325], ["Dy", "4e", 0.3484, 0.1476, -0.0413], ["V", "4e", 0.3075, 0.6023, -0.0386], ["O", "4e", 0.1095, 0.6421, 0.9567], ["O", "4e", 0.1042, 0.1193, 0.9104], ["O", "4e", 0.2789, 0.0829, 0.2666], ["O", "4e", 0.3775, 0.0671, 0.6391], ["O", "4e", 0.3982, 0.6757, 0.4841]], "relaxed_in": "r²SCAN+U (U = 1 eV on V)", "starting_structure": "a calculated one from the Materials Project"}, "values": {"magnetic_order_without_4f_moments": "antiferromagnetic", "kind_of_order_is_decided_in_this_method": true, "net_moment_without_4f_moments_μB_per_formula_unit": 0.0, "site_moments_without_4f_moments_μB": {"V": [0.71, -0.71]}, "list_of_orders": [{"order": "spins opposed in all of the V–V pairs at 3.80 Å, all at 3.94 Å and none at 5.89 Å", "energy_meV_per_magnetic_atom": -1.6}, {"order": "the ground state's order (spins opposed in all of the V–V pairs at 3.80 Å, all at 3.94 Å and 1/3 at 5.89 Å)", "energy_meV_per_magnetic_atom": -1.6}, {"order": "spins opposed in all of the V–V pairs at 3.80 Å, half at 3.94 Å and 1/3 at 5.89 Å", "energy_meV_per_magnetic_atom": -1.5}, {"order": "spins opposed in all of the V–V pairs at 3.80 Å, half at 3.94 Å and 2/3 at 5.89 Å", "energy_meV_per_magnetic_atom": -1.5}, {"order": "parallel spins", "energy_meV_per_magnetic_atom": 0}]}, "ground_state": {"method": "r²SCAN+U", "program": "our DFT code", "energy_above_hull_meV_per_atom": 41}, "notes_on_the_results": {"notes": ["By their coarse meshes of k-points, the list's energies can be several meV off.", "Spins are opposed in all of the V–V pairs at 3.80 Å and in all at 3.94 Å. The spins form alternating (101) layers, 2.6 Å apart.", "This is the lowest state found from 15 collinear starts. The list's distances and energies, per V, are from rougher runs with fewer k-points, on the structure relaxed from parallel spins. With the full k-points, and relaxed only where that promised a gain, this state lies 1.6 meV per V below parallel spins. Relaxing this order promised next to no gain, so its structure is the one to which the parallel start relaxed. The list leaves out further states, from −1.4 up.", "The electrons with a U may settle in several states, and this is the lowest that a search found in this cell."]}}